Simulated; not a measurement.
{"formula": "NiIr2Cu", "space_group": "C2/m", "property": "magnetic ordering temperature, exchange couplings and magnons", "method": {"name": "r²SCAN linear response, with a classical Monte Carlo", "program": "The DFT code and UppASD 6.0.2"}, "notes": ["The spins are turned slightly, with all the electrons free to relax, and the energy is mapped on E = −Σ J e·e over pairs of unit vectors, so a positive J favours parallel spins.", "The model leaves out anisotropy, which can hold a collinear order against a small gain.", "The Curie–Weiss temperature is much rougher than an ordering temperature, and can have the wrong sign where couplings compete.", "A coupling's neighbours are the number of such pairs that an atom of its first site has, on average.", "The values leave out spin–orbit coupling.", "The remaining notes are on the crystal's structure and ground state.", "r²SCAN can give a metal moments that are too large, or that the real one lacks, and can choose the wrong order."], "caution": "Some of these results are doubtful; see the notes after them.", "structure": {"cell": {"a": 8.543, "b": 2.663, "c": 4.616, "beta": 100.39}, "sites": [["Ni", "2a", 0, 0, 0], ["Ir", "4i", 0.2538, 0, 0.7526], ["Cu", "2d", 0, 0.5, 0.5]], "relaxed_in": "r²SCAN", "starting_structure": "a calculated one from the Alexandria database"}, "values": {"curie_temperature_K": null, "mean_field_temperature_K": null, "curie_weiss_temperature_K": 275, "model_keeps_the_order": false, "magnon_bandwidth_meV": null, "mean_spins_with_what_they_induce_μB": {"Ni": 0.8, "Ir": 0.35}, "chief_couplings": [{"pair": "Ni–Ir", "distance_Å": 2.58, "neighbours": 4, "J_meV": 10.6}, {"pair": "Ni–Ir", "distance_Å": 2.63, "neighbours": 2, "J_meV": 8.8}, {"pair": "Ni–Ir", "distance_Å": 3.74, "neighbours": 2, "J_meV": -1.4}, {"pair": "Ni–Ir", "distance_Å": 3.74, "neighbours": 4, "J_meV": -1.0}, {"pair": "Ni–Ir", "distance_Å": 4.57, "neighbours": 8, "J_meV": 1.0}, {"pair": "Ni–Ni", "distance_Å": 2.66, "neighbours": 2, "J_meV": 10.7}, {"pair": "Ni–Ni", "distance_Å": 4.47, "neighbours": 4, "J_meV": 2.8}, {"pair": "Ir–Ir", "distance_Å": 2.66, "neighbours": 6, "J_meV": {"from": 2.7, "to": 3.8}}]}, "ground_state": {"method": "r²SCAN", "program": "dft", "energy_above_hull_meV_per_atom": 63, "magnetic_order": "ferromagnetic"}, "notes_on_the_results": {"notes": ["In this calculation it is a metal.", "All of one atom's couplings add up to: Ni +100, Ir +49.4 meV. The model fades them out between 12 and 24 Å, and each sum is of the faded ones, though the chief couplings are given whole.", "Cooled in UppASD, the model ends in a spiral with a period of about 41 Å, 0.13 meV per spin below this order. That gain is 0.4% of the cooled state's energy. In that state the Ni–Ni pairs at 5.85 Å that are parallel in this order have a mean cosine of +0.79, and the Ni–Ni pairs at 10.41 Å that are parallel in this order have a mean cosine of +0.55.", "In a classical Monte Carlo (UppASD) the cooled state orders at 182 K, against 287 K in mean field. Since that state isn't the collinear order that was calculated, neither of its temperatures is given as a value. Couplings from small turns may not hold so far from the calculated order, so they suggest only that turning some spins would lower it. Moments this small change their size as they turn, which the model leaves out, so the temperatures may be wrong by a factor of two or more.", "The response is on a k-mesh of 2,000 points, with a smearing of 0.1 eV.", "A metal's distant couplings converge slowly. In our test on 142 metals of up to 16 atoms, by the force theorem, a k-mesh 1.5 times as fine, with the couplings faded out by 36 Å, changed the mean-field temperature by a median 1%. It changed those stiffnesses and magnon speeds that we would give as values by a median 3%, and one in ten by over 14%, and it reversed the order's stability against small turns in 9 of the metals."]}, "run_times": {"this_property": ["r²SCAN single point (4 atoms, 288 k-points, spin-polarised, light settings): 12 s on 4 vCPUs (Intel Xeon).", "r²SCAN single point with exchange couplings (4 atoms, 2,000 k-points, spin-polarised): 22 min on 8 vCPUs (Intel Xeon).", "UppASD, classical Heisenberg Monte Carlo temperature scan with the model's ground state (3 spins and 5,028 couplings per cell, supercells of some thousands of spins): 46 min on 4 vCPUs (AMD EPYC).", "Together these used 6.0 vCPU-hours."]}}